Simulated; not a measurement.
{"formula": "GaN", "space_group": "P6_3mc", "property": "the elastic constants, and the bulk, shear and Young's moduli", "method": {"name": "small strains, starting from the crystal as relaxed in r²SCAN", "program": "our DFT code", "run_in": "r²SCAN", "as_run": ["Our DFT code strained the relaxed crystal, in r²SCAN."], "in_general": "The cell is strained slightly along each independent direction, its atoms are relaxed, and the elastic constants are read from the stresses, in the ground state's own method and magnetic order. The moduli are Hill's means for a dense polycrystal at 0 K. They say how a perfect crystal gives at first, and nothing of when it yields or breaks. Our DFT code, VASP or ABINIT gives the forces and stresses, and our own scripts fit the constants to them. Outside our DFT code they also relax the atoms, and they correct VASP's stress for its cutoff."}, "notes": ["Our DFT code strained the relaxed crystal, in r²SCAN."], "values": {"bulk_modulus_in_GPa": 197, "shear_modulus_in_GPa": 114, "Young's_modulus_in_GPa": 287}, "structure": {"cell": {"a": 3.183, "c": 5.183}, "sites": [["Ga", "2b", "1/3", "2/3", 0], ["N", "2b", "1/3", "2/3", 0.3769]], "relaxed_in": "r²SCAN", "starting_structure": "a calculated one from the Materials Project"}, "notes_on_the_results": {"notes": ["Elastic constants in GPa (atoms relaxed under strains of about 1%, x along a and y in the plane of a and b): C₁₁ = 363, C₁₂ = 133, C₁₃ = 95.0, C₃₃ = 401, C₄₄ = 98.0.", "A polycrystal, by Hill's mean: bulk modulus 197 GPa, shear modulus 114 GPa, Young's modulus 287 GPa, Poisson's ratio 0.26."]}, "run_times": {"this_calculation": ["Our DFT code, r²SCAN relaxation in a fixed cell for the elastic constants, 4 runs (4 atoms, 486 k-points, 3 steps): 8 to 21 s each on 4 vCPUs (Intel Xeon), summing to 57 s."]}}